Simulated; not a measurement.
{"formula": "CeScBr6", "space_group": "P-31m", "property": "a calculation that gave no result", "of": {"calculation": "an absorption spectrum", "settings": {"gap": "HSE06", "wavelength": 589, "thickness": 500}}, "method": {"name": "an absorption spectrum, for the crystal as relaxed in r²SCAN+rVV10", "program": "dft"}, "notes": ["The remaining notes are on the crystal's structure and ground state.", "r²SCAN leaves the 4f electron of trivalent Ce at the Fermi level, which can make an insulator a metal. A partly filled 4f shell has several states in r²SCAN, and a calculation can end in one that is up to 0.1 eV per atom above the lowest.", "r²SCAN+rVV10 can choose the wrong magnetic order, or give one to a crystal that really has none."], "caution": "The crystal's structure or ground state is in some doubt; see the notes after the results.", "structure": {"cell": {"a": 6.683, "c": 7.201}, "sites": [["Ce", "1a", 0, 0, 0], ["Sc", "1b", 0, 0, 0.5], ["Br", "6k", 0.3185, 0, 0.2777]], "relaxed_in": "r²SCAN+rVV10", "starting_structure": "a calculated one from the Alexandria database"}, "ground_state": {"method": "r²SCAN+rVV10", "program": "dft", "energy_above_hull_meV_per_atom": 109, "magnetic_order": "ferromagnetic", "kind_of_order_is_decided_in_this_method": false}, "notes_on_the_results": {"notes": ["The electrons settled in another state when the spectrum was calculated.", "The remaining notes are on the crystal's structure and ground state.", "The crystal's relaxation began in space group C2/m with 8 atoms in the primitive cell, and ended within 0.03 Å of the higher symmetry of space group P-31m.", "The magnetic order is undecided, since the lowest states are too close to rank with confidence.", "Beside the open 4f shell of trivalent Ce, the gap in r²SCAN+rVV10 usually opens at the 4f levels, and one of this size was typically a third of HSE06's in our tests."]}, "run_times": {"this_calculation": ["r²SCAN+rVV10 single point with independent-particle optics (8 atoms, 160 k-points, 65 empty bands, k·p interpolation between the k-points, spin-polarised): 4.4 min on 16 vCPUs (Intel Xeon)."]}}